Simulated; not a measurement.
{"formula": "SrBi2Ta2O9", "space_group": "Cmc2_1", "property": "core-level shift in X-ray photoemission", "of": {"line": "O 1s", "reference": "IrO₂, in space group 136"}, "method": {"name": "r²SCAN without spin–orbit coupling, with a core electron taken out of one atom in a supercell of 168 atoms, and the valence electrons relaxed (ΔSCF). Our own script subtracts the reference crystal's result", "program": "VASP 6.6.1, with our DFT code and pydefect 0.10.1 for a charged supercell's images", "known_error": "In our tests on 16 lines of oxides with a gap, 11 shifts were 0.4 to 1.5 eV above the measured ones, by 1.1 on average, and the others, which were Ti's and those of the narrow-gap Bi₂O₂Se, were up to 0.8 below them."}, "notes": ["The hole leaves the supercell charged. The screening part includes a correction of +0.29 eV for its periodic images, with the electrons' permittivity of 5.1 to 5.2 that our DFT code gives in r²SCAN.", "Counted from the valence band's top, as the known error's measurements of such crystals are too, a shift tells as much of that top as of the atom's charge. Counted from the Fermi level, as most spectra are, the line would lie higher by up to that top's real distance from the conduction band. The top is r²SCAN's, whose error differs between kinds of state, so a small shift between two crystals with unlike tops may be the functional's.", "The sites of O are numbered as the structure lists them, and a value without a site is the mean over its atoms.", "A positive shift is a higher binding energy than the reference's. The initial-state part is from the level's depth in the ground state, and the screening part is positive where the hole is screened less well than in the reference. Satellites, vibrations and surfaces are left out.", "The level's depth is from the crystal's own cell, and the screening part from two runs of the supercell with the same settings, with the hole and without. There the hole's atom is a species of its own, and the others may have softer PAW files.", "The reference was calculated at its measured structure."], "structure": {"cell": {"a": 25.136, "b": 5.553, "c": 5.558}, "sites": [["Sr", "4a", 0, 0.2479, 0], ["Bi", "8b", 0.1999, 0.2819, 0.0865], ["Ta", "8b", 0.0833, 0.2521, 0.4971], ["O", "4a", 0, 0.2068, 0.4828], ["O", "8b", 0.0675, 0.491, 0.7453], ["O", "8b", 0.0836, 0.0132, 0.2252], ["O", "8b", 0.1567, 0.317, 0.4772], ["O", "8b", 0.2502, 0.0203, 0.2954]], "relaxed_in": "r²SCAN", "starting_structure": "a measured one from the Crystallography Open Database"}, "values": {"binding_energy_from_the_valence_band_top_eV": 527.88, "binding_energy_shift_eV": -2.12, "initial_state_part_eV": -3.33, "screening_part_eV": 1.21, "binding_energy_from_the_valence_band_top_by_site_eV": {"O1": 527.44, "O2": 528.13, "O3": 528.15, "O4": 527.66, "O5": 527.77}, "binding_energy_shift_by_site_eV": {"O1": -2.56, "O2": -1.87, "O3": -1.85, "O4": -2.34, "O5": -2.23}, "initial_state_part_by_site_eV": {"O1": -3.95, "O2": -3.34, "O3": -3.22, "O4": -3.39, "O5": -3.08}, "screening_part_by_site_eV": {"O1": 1.39, "O2": 1.47, "O3": 1.37, "O4": 1.05, "O5": 0.85}, "counted_from": "the valence band's top", "reference_counted_from": "the Fermi level"}, "ground_state": {"method": "r²SCAN", "program": "our DFT code", "energy_above_hull_meV_per_atom": 0, "magnetic_order": "none"}, "notes_on_the_results": {"notes": ["The remaining notes are on the crystal's structure and ground state.", "Without spin–orbit coupling, a wide gap in r²SCAN of an oxide of Bi is typically within about 10% of the measured edge of absorption."]}, "run_times": {"this_property": ["Our DFT code, r²SCAN DFPT permittivity and Born charges with their ground state (28 atoms, 60 k-points, further k-points of its own for the field's response): 49 s on 16 vCPUs (AMD EPYC).", "pydefect, image-charge correction: 2 s on 4 vCPUs (AMD EPYC).", "Its runs, timed or not, include those on its reference."]}}